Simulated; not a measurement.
{"formula": "Ni6Ge5", "space_group": "C2/m", "property": "relaxed structure and formation energy", "method": {"name": "r²SCAN", "program": "dft", "known_error": "On alloys and other crystals with few anions or none in our tests, it missed measured formation enthalpies by 0.05 eV per atom and volumes by 1.5% on average. Its competing phases and elements may have used any of our builds. Put on one zero, their energies agreed within 0.13 meV per atom in nine of ten, but about one magnetic run in fifty ended in another state."}, "notes": ["A learned potential took the relaxation's first steps, and DFT finished it. No distortion of lower symmetry was looked for, except any that an order of spins or orbitals brings, so the crystal may be unstable against one.", "The hull is built from a list of measured and predicted phases of these elements, in the same method. Most of those were relaxed by a learned potential and then loosely by DFT, which in a few left the potential's cell as it was.", "In our tests the cohesive energies of 22 transition metals missed by 0.4 eV per atom on average, and a compound carries its elements' errors in proportion.", "The states at the Fermi level are averaged over about 0.1 eV.", "A label such as Ni1 counts that element's sites, in the structure's order.", "The formation energy is relative to ferromagnetic fcc Ni and diamond Ge.", "Our list of phases has no other structure of this formula, so none was compared."], "values": {"formation_energy_eV_per_atom": -0.197, "energy_above_hull_meV_per_atom": 69, "cohesive_energy_eV_per_atom": 4.5, "band_gap_eV": 0.0, "states_at_fermi_level_per_eV_per_atom": 0.29, "unenhanced_sommerfeld_coefficient_mJ_per_K2_per_mol_of_atoms": 0.69, "density_g_per_cm3": 8.55, "volume_Å3_per_atom": 12.63, "magnetic_order": "none", "dimensions_of_bonding": 3, "is_polar": false, "nearest_neighbours_Å": {"Ni–Ge": 2.34}, "neighbours": {"Ni1": "6 Ge (2 at 2.34, 2 at 2.47 and 2 at 2.51 Å) and 4 Ni (2 at 2.51 and 2 at 2.61 Å)", "Ni2": "6 Ge (2 at 2.40, 2 at 2.45 and 2 at 2.49 Å) and 6 Ni (2 at 2.51, 2 at 2.68 and 2 at 2.74 Å)", "Ni3": "6 Ge at 2.35 to 2.59 Å and 5 Ni (1 at 2.40, 2 at 2.59 and 2 at 2.83 Å)", "Ni4": "6 Ge at 2.36 to 2.54 Å and 4 Ni (2 at 2.74 and 2 at 2.76 Å)", "Ni5": "6 Ge at 2.39 to 2.67 Å and 6 Ni at 2.59 to 2.83 Å", "Ge1": "7 Ni at 2.40 to 2.59 Å and 1 Ge at 2.84 Å", "Ge2": "8 Ni at 2.34 to 2.54 Å", "Ge3": "7 Ni at 2.35 to 2.64 Å and 3 Ge (1 at 2.84 and 2 at 2.91 Å)", "Ge4": "7 Ni at 2.36 to 2.67 Å"}, "lowest_mixture_of_other_formulas": [{"formula": "NiGe", "space_group": "Pnma", "share_of_atoms": 0.545, "formation_energy_eV_per_atom": -0.263, "structure_is_from": "the Materials Project"}, {"formula": "Ni3Ge2", "space_group": "Pnma", "share_of_atoms": 0.455, "formation_energy_eV_per_atom": -0.271, "structure_is_by_analogy": true}], "energy_above_that_mixture_meV_per_atom": 69}, "structure": {"cell": {"a": 10.048, "b": 7.65, "c": 7.499, "beta": 105.35}, "sites": [["Ni", "4e", 0.25, 0.25, 0], ["Ni", "4g", 0, 0.2479, 0], ["Ni", "4i", 0.1061, 0, 0.4551], ["Ni", "4i", 0.4736, 0, 0.248], ["Ni", "8j", 0.196, 0.2739, 0.321], ["Ge", "4i", 0.1403, 0, 0.1251], ["Ge", "4i", 0.3478, 0, 0.9062], ["Ge", "4i", 0.3426, 0, 0.4709], ["Ge", "8j", 0.0688, 0.2014, 0.7085]], "relaxed_in": "r²SCAN", "before_relaxation": {"source": "a guess, made by putting other elements into another crystal's structure, and relaxing or resizing it with learned potentials", "space_group": "C2/m", "cell": {"a": 9.946, "b": 7.644, "c": 7.67, "beta": 109.8}, "sites": [["Ni", "4e", 0.25, 0.25, 0], ["Ni", "4g", 0, 0.2483, 0], ["Ni", "4i", 0.1198, 0, 0.4922], ["Ni", "4i", 0.4364, 0, 0.2289], ["Ni", "8j", 0.2061, 0.2512, 0.3213], ["Ge", "4i", 0.1534, 0, 0.1106], ["Ge", "4i", 0.3455, 0, 0.8818], ["Ge", "4i", 0.3545, 0, 0.4953], ["Ge", "8j", 0.0536, 0.1937, 0.7107]]}}, "notes_on_the_results": {"notes": ["No lower state came from starting with parallel spins."]}, "run_times": {"relaxation_and_ground_state": ["The learned potential PET-OMat, first guess at the structure, which DFT may not use (22 atoms): 13 s on 4 vCPUs (AMD EPYC).", "r²SCAN single point, 5 runs (22 atoms): from 12 s (147 k-points, light settings) to 35 s (384 k-points) on 16 vCPUs (AMD EPYC), summing to 1.8 min.", "r²SCAN relaxation (22 atoms, 144 k-points, 9 steps): 41 s on 16 vCPUs (AMD EPYC).", "r²SCAN single point with band energies (22 atoms, 192 k-points, bands at 268 k-points): 49 s on 16 vCPUs (AMD EPYC).", "Together these used 53 vCPU-minutes."]}}